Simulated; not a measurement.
{"formula": "Tl2CaSnCl6", "space_group": "R3", "property": "band gap", "method": {"name": "HSE06, without phonons or spin–orbit coupling, but for the values that name the coupling", "program": "dft"}, "notes": ["The change that spin–orbit coupling makes to the gap is from HSE06 made self-consistent with it.", "In our tests on five halides of Tl or Pb, HSE06's gap with the coupling was 0.4 to 1.0 eV narrower than the measured one.", "Coordinates of k are in the reciprocal axes of the conventional cell."], "values": {"band_gap_eV": 4.01, "gap_type": "direct", "valence_top_at": "zone-boundary point k = (0, 0, 1.5)", "conduction_bottom_at": "zone-boundary point k = (0, 0, 1.5)", "least_direct_gap_eV": 4.01, "band_gap_with_spin_orbit_eV": 3.86, "least_direct_gap_with_spin_orbit_eV": 3.86}, "structure": {"cell": {"a": 7.66, "c": 17.806}, "sites": [["Tl", "3a", 0, 0, 0], ["Tl", "3a", 0, 0, 0.5001], ["Ca", "3a", 0, 0, 0.7334], ["Sn", "3a", 0, 0, 0.2344], ["Cl", "9b", 0.0862, 0.7434, 0.8078], ["Cl", "9b", 0.0877, 0.3652, 0.3058]], "relaxed_in": "r²SCAN+rVV10", "starting_structure": "a calculated one from the Alexandria database"}, "ground_state": {"method": "r²SCAN+rVV10", "program": "dft", "energy_above_hull_meV_per_atom": 49, "band_gap_eV": 3.41, "band_gap_with_spin_orbit_eV": 3.24, "magnetic_order": "none"}, "notes_on_the_results": {"on_the_method": {"known_error": "In our tests on ten ionic halides to which it gave 4 to 6 eV, HSE06 was 1.1 to 2.6 eV narrower than the measured band gap."}}, "run_times": {"this_property": ["HSE06 single point with band energies, 2 runs (10 atoms): 15 s (16 k-points, bands at 2 k-points) and 18 s (3×3×3 k-mesh, bands at 3 k-points) on 16 vCPUs (Intel Xeon).", "HSE06+SOC single point with band energies (10 atoms, 16 k-points, bands at 2 k-points): 3.4 min on 16 vCPUs (Intel Xeon).", "Together these used 63 vCPU-minutes."]}}